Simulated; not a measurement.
{"title": "NH₃(g) + Cl* → NH₂* + HCl(g), at a surface Al atom on AlN(11-20)", "sort": "exchange with a surface group", "process": "epitaxy on AlN from the vapour, or its doping, pretreatment or contamination", "equation": "NH₃(g) + Cl* → NH₂* + HCl(g)", "surface": "AlN(11-20): the unreconstructed a-plane. It is clean but for the reacting site. The site is two bonded surface atoms (Al and N), of which the first bears Cl and the second H. The step takes place at the first of those two atoms. In the equation, * marks a group on the surface.", "molecules": ["ammonia"], "series": [{"series": "exchange with a surface group, as the reaction changes (crystal: AlN; face: (11-20); cover of the other sites: none; other atom's group: H; at a surface Al atom)", "what_changes": "the reaction", "here": "NH₃(g) + Cl* → NH₂* + HCl(g)"}, {"series": "exchange with a surface group, as the crystal changes (reaction: NH₃(g) + Cl* → NH₂* + HCl(g); face: (11-20); cover of the other sites: none; other atom's group: H)", "what_changes": "the crystal", "here": "AlN, at a surface Al atom"}, {"series": "exchange with a surface group, as the face changes (reaction: NH₃(g) + Cl* → NH₂* + HCl(g); crystal: AlN; cover of the other sites: none; other atom's group: H; at a surface Al atom)", "what_changes": "the face", "here": "(11-20)"}], "method": {"slab": "The slab has 5 atomic layers, and was built at the bulk's r²SCAN+rVV10 lattice constants. Its lowest layer is held, as is the underside's ending of H. The top's reconstruction and cover were chosen, and weren't tested against others. For this record DFT relaxed all but the 32 held atoms of the slab's 98 (Al₄₀N₄₀H₁₇Cl), in a periodic cell of 10.75 by 9.95 Å at 90° (1.07 nm²) that is 22.5 Å high. Any DFT that went into making the slab beforehand, as for its lattice constants, was done in our DFT code, another plane-wave PAW code.", "dft": "Plane-wave PAW DFT in VASP 6.6.1, with a cutoff of 500 eV, a 2×2 mesh of k-points shifted from Γ by 0.5 and 0.5 of a step, Gaussian smearing of 0.02 eV and a dipole correction. Each gas is one molecule in a box, at the same cutoff. The PAW datasets are VASP's Al, Cl_h, H_GW and N_GW_new, whose projectors are applied in real space on slabs. Structures were converged on r²SCAN+rVV10's own forces, to 0.03 eV/Å unless a doubt says otherwise, by our optimiser, in which a learned potential only chooses the next point, or for some of this step's minima by a preconditioned L-BFGS on DFT's forces alone. Each energy is then a single point from a fresh start, with its total moment held at a whole number. Where a closed shell on a slab had orbitals that polarise easily, or a narrow gap, a start with opposed moments was tried too, and a triplet if that won, if the gap was narrow or, in r²SCAN+rVV10, if one atom had filled and empty levels close together. A molecule with a small gap was tried at other total moments. Other methods began from r²SCAN+rVV10's moments, and on a slab kept an open shell's total. The lowest state is given, and that search can miss a lower one. The values in HSE06-D3(BJ), rev-vdW-DF2 and RPBE are such single points on r²SCAN+rVV10's structures, and not those methods' own minima or saddles. RPBE has no dispersion term, so can put a state that dispersion binds, as it does a large adsorbed molecule, far too high. Short launches in RPBE start each run, seed its spins, and print the charges of r²SCAN+rVV10's orbitals, which they then hold still. Their energies and forces, of which VASP can warn, aren't used.", "search": "Paths were searched with the potential PET-MAD (PET-MAD-S 1.6, learned from r²SCAN without spin), with D3(BJ) added. From 1 choice of reacting atoms it relaxed 107 poses with the bonds half made, tried to climb from 14 of them to saddles, and drove the bonds from 10 other starts, and found 9 paths, repeats included. 2 of the lowest paths were then tried in DFT. The record gives one that runs downhill from the gas if there is one, and otherwise the lowest, preferring those without side reactions. A lower path, or another reaction altogether, may exist. Any barrier between the gas and the path's start wasn't searched for in DFT. For the adsorbed gas, DFT also began from a like step's form, with this step's elements put in and relaxed on a learned potential.", "zero_point_terms": "They are harmonic, from the vibrations of 10 atoms at and around the reacting bonds, with all the others held. Each is for r²SCAN+rVV10's own states, and needn't suit a method whose value is between others. DFT's are from central differences of 0.03 Å, which soften the turning of an X–H, so that a free H₂'s or HF's reads up to about 200i cm⁻¹. "}, "known_errors": ["This sort of step hasn't been checked against measurements. Where 17 of our saddles' energies from the gas were set against experiments, mostly for small molecules on silicon and metals, r²SCAN+rVV10 was off by 0.38 eV on average (70% of their mean size), and too low in 16. On the same structures the error was 0.30 eV (55%) in rev-vdW-DF2, 0.28 eV (51%) in RPBE. These checks, and any counts of repeated searches, are from calculations in our DFT code, another code. On our DFT code's structures for 81 cases, VASP's barriers and energies differed from that code's by a mean 0.016 eV in r²SCAN+rVV10 (1.4% of their mean size), by 0.009 eV or less in HSE06-D3(BJ) and RPBE (under 1%), and by 0.031 eV in rev-vdW-DF2 (3%). In the 38 quickest of 64 cases that were repeated whole, r²SCAN+rVV10's values differed by a median 0.013 eV (1%). But three of those searches ended with another path or site, and had values up to fourfold, or 1.5 eV, apart.", "In 94 random steps of this kind, a second search with two to four times the tries found a path more than 0.1 eV lower, or one with no barrier, in 6, where barriers averaged 1.0 eV. Six slower ones hadn't ended, and neither search can find a mechanism that wasn't among its routes.", "In our DFT code, a finer k-mesh moved barriers and reaction energies by under 0.01 eV on average (under 1%), and by 0.17 eV at most.", "Energies are electronic ones, extrapolated to no smearing, with no zero-point, thermal or entropy terms and no spin–orbit coupling. They hold for this slab and coverage, and the slab's size wasn't varied for this case."], "doubts": ["Some of these results are doubtful; see the notes after them."], "reacting_bonds": {"site_and_mechanism": "the molecule's H atom bonds to the surface group's Cl atom, and the rest of the molecule stays on the surface", "bonds_to_form": ["H100–Cl98"], "bonds_to_break": ["N99–H100"], "pairs_that_the_search_drew_together": ["N99–Al10"], "bonds_free_to_break_or_stay": ["Al10–Cl98"]}, "outcome": "No saddle was found. The atoms were dragged into the product's bonding, and fell out of it when they were let go. So as far as it was followed, the step needs only the rise to the products apart. The rest of the way to the gas wasn't calculated.", "values": [{"quantity": "rise with no saddle", "definition": "The energy of the products apart less that of the adsorbed complex. r²SCAN+rVV10 found no saddle on the way. The other methods didn't test for one.", "eV": {"r²SCAN+rVV10": 3.19, "HSE06-D3(BJ)": 3.22, "rev-vdW-DF2": 2.92, "RPBE": 2.46}, "agreement": "The slab's 3 methods with dispersion span 0.30 eV, or 9% of r²SCAN+rVV10's value.", "zero_point_term_to_add_eV": {"r²SCAN+rVV10": -0.22}}, {"quantity": "adsorption energy", "definition": "The energy of the adsorbed complex less that of the reactants apart. It's negative where the gas binds, before it reacts. Only places near the reacting sites were searched.", "eV": {"r²SCAN+rVV10": -2.23, "HSE06-D3(BJ)": -2.2, "rev-vdW-DF2": -2.07, "RPBE": -1.5}, "agreement": "The slab's 3 methods with dispersion agree on the sign, and span 0.16 eV, or 7% of r²SCAN+rVV10's value. RPBE, without dispersion, has the same sign as r²SCAN+rVV10.", "zero_point_term_to_add_eV": {"r²SCAN+rVV10": 0.13}}, {"quantity": "reaction energy", "definition": "The energy of the products apart less that of the reactants apart. It's negative where the step releases energy. The surface after was relaxed from this path's end, and may not be in its lowest form.", "eV": {"r²SCAN+rVV10": 0.95, "HSE06-D3(BJ)": 1.01, "rev-vdW-DF2": 0.85, "RPBE": 0.96}, "agreement": "The slab's 3 methods with dispersion agree on the sign, and span 0.16 eV, or 17% of r²SCAN+rVV10's value. RPBE, without dispersion, has the same sign as r²SCAN+rVV10.", "zero_point_term_to_add_eV": {"r²SCAN+rVV10": -0.08}}], "notes": ["A separate search over sites and conformers found no product of this equation alone that lies more than 0.05 eV below this path's.", "HSE06-D3(BJ)'s exact exchange is on VASP's coarser grid (PRECFOCK = Fast). "], "states": {"about": "All of these are r²SCAN+rVV10's, unless a key names another method. An atom's number is its place in the cell, and a bonded neighbour is any atom within about 1.3 times the sum of the covalent radii, which at a saddle can be a mere contact. Energies count from the surface before the step, with any arriving gas far away. Stiff vibrations are the harmonic ones above 1300 cm⁻¹, of the atoms around the reacting bonds alone. A slab's gap and edges are those of the whole thin slab at its k-points, surface states and underside included, so they aren't the material's own. Those points omit Γ, so they can overstate even the slab's gap, and serve only to compare states. Where a molecule has no bound empty level, its LUMO is a state of its box. The dipole is the whole cell's, and is positive where its positive end is on top. Bader's charges are from VASP's smooth valence density, in basins that critic2 found, and in tests lay up to 0.23 e from those of our DFT code (about 6% of Si's, and 10% of H's). ", "in_order": [{"state": "the surface before the step", "is": "a minimum", "lengths_Å": {"Al10–Cl98": 2.14}, "stiff_vibrations_per_cm": [3433], "bonded_neighbours_Å": {"Al10": "N12 1.81, N24 1.91, N7 1.97, Cl98 2.14", "Cl98": "Al10 2.14"}, "bader_charges_e": {"Al10": 2.41, "Cl98": -0.84}, "gap_eV": {"r²SCAN+rVV10": 3.58, "HSE06-D3(BJ)": 4.35}, "band_edges_from_the_vacuum_eV": {"r²SCAN+rVV10": {"highest_filled": -6.22, "lowest_empty": -2.64}, "HSE06-D3(BJ)": {"highest_filled": -6.75, "lowest_empty": -2.4}}, "dipole_e_Å": 0.48}, {"state": "the arriving gas", "is": "a molecule of NH₃", "lengths_Å": {"N99–H100": 1.01}, "stiff_vibrations_per_cm": [1666, 1666, 3452, 3574, 3576], "bonded_neighbours_Å": {"N99": "H101 1.01, H102 1.01, H100 1.01", "H100": "N99 1.01"}, "bader_charges_e": {"N99": -1.25, "H100": 0.42}, "homo_lumo_gap_eV": {"r²SCAN+rVV10": 6.2, "HSE06-D3(BJ)": 6.75}}, {"state": "the adsorbed complex", "is": "a minimum off the path, the lowest that was found with the gas whole, which may lie at another site", "energy_eV": -2.23, "lengths_Å": {"N99–H100": 1.03, "N99–Al14": 1.96, "H100–Al14": 2.49}, "stiff_vibrations_per_cm": [1308, 1608, 1670, 3196, 3372, 3436, 3526], "bonded_neighbours_Å": {"Al14": "N16 1.82, N11 1.84, N28 1.92, N99 1.96", "N99": "H102 1.02, H101 1.03, H100 1.03, Al14 1.96", "H100": "N99 1.03"}, "bader_charges_e": {"Al14": 2.41, "N99": -1.5, "H100": 0.51, "sum over the atoms from the gas": -0.01}, "gap_eV": {"r²SCAN+rVV10": 3.63, "HSE06-D3(BJ)": 4.38}, "dipole_e_Å": 0.87, "other_bonds_since_the_reactants": "Al14–N99 formed"}, {"state": "the path's start", "is": "a minimum", "energy_eV": -1.86, "lengths_Å": {"H100–Cl98": 3.67, "N99–H100": 1.02, "N99–Al10": 3.79, "Al10–Cl98": 2.16}, "other_bonds_since_the_reactants": "Al13–N99 formed"}, {"state": "the path's end", "is": "no minimum, but the point to which the atoms were dragged", "energy_eV": 0.86, "lengths_Å": {"H100–Cl98": 1.28, "N99–H100": 3.45, "N99–Al10": 3.43, "Al10–Cl98": 4.33}, "other_bonds_since_the_reactants": "Al13–N99 formed"}, {"state": "the surface after the step", "is": "a minimum", "lengths_Å": {"N99–Al10": 3.4}, "stiff_vibrations_per_cm": [1544, 2854, 3446, 3538], "bonded_neighbours_Å": {"Al10": "N12 1.76, N24 1.83, N7 1.87", "N99": "H102 1.02, H101 1.02, Al13 1.86"}, "bader_charges_e": {"Al10": 2.33, "N99": -1.62}, "gap_eV": {"r²SCAN+rVV10": 3.43, "HSE06-D3(BJ)": 4.21}, "band_edges_from_the_vacuum_eV": {"r²SCAN+rVV10": {"highest_filled": -5.5, "lowest_empty": -2.07}, "HSE06-D3(BJ)": {"highest_filled": -6.02, "lowest_empty": -1.81}}, "dipole_e_Å": 0.84, "other_bonds_since_the_reactants": "Al13–N99 formed"}, {"state": "the leaving gas", "is": "a molecule of HCl", "lengths_Å": {"H100–Cl98": 1.28}, "stiff_vibrations_per_cm": [2971], "bonded_neighbours_Å": {"Cl98": "H100 1.28", "H100": "Cl98 1.28"}, "bader_charges_e": {"Cl98": -0.29, "H100": 0.29}, "homo_lumo_gap_eV": {"r²SCAN+rVV10": 7.8, "HSE06-D3(BJ)": 8.31}}]}, "structures": {"about": "Positions in Å of the reacting groups and the atoms that hold them, with the vacuum along +z. The slab is periodic in its plane, so two bonded atoms may be printed a cell apart. The minima and saddles are r²SCAN+rVV10's.", "the path's start": "N7 4.48 4.32 13.48; Al10 6.30 5.07 13.60; N12 6.22 6.87 13.45; Al13 4.56 7.55 13.46; N24 7.13 4.39 12.01; Cl98 6.91 4.46 15.58; N99 3.48 7.12 15.08; H100 3.78 6.37 15.69; H101 2.49 6.98 14.79; H102 3.51 7.98 15.63", "the surface after the step": "N7 4.50 4.32 13.50; Al10 6.17 5.12 13.30; N12 6.24 6.87 13.48; Al13 4.49 7.52 13.61; N24 7.15 4.37 11.95; N99 3.61 6.61 14.98; H101 2.62 6.82 15.03; H102 3.99 6.72 15.91"}, "notes_on_the_results": {"doubts": ["Another proposed path, which might be lower, came to nothing in DFT. It reacted in another way first.", "In the adsorbed complex, from which the rise with no saddle counts, the gas is bonded to Al14 and not to the reacting site. It binds there by 2.23 eV in r²SCAN+rVV10, so much of that value may be its release, and not the reaction's own barrier."]}, "run_times": ["relaxations with the learned potential PET-MAD and D3(BJ) (98 atoms): 44 s on 8 vCPUs (AMD EPYC).", "search for the step's paths with the learned potential PET-MAD and D3(BJ), 2 runs (102 atoms): 761 to 1,619 s each on 16 vCPUs (AMD EPYC).", "r²SCAN+rVV10 relaxation in VASP, with the learned potential PET-MAD choosing the steps, 5 runs (98 to 102 atoms): 243 to 607 s each on 32 vCPUs (AMD EPYC, Intel Xeon).", "r²SCAN+rVV10 single point in VASP, after a rough start in RPBE, 8 runs (98 to 102 atoms): 215 to 354 s each on 32 vCPUs (AMD EPYC, Intel Xeon).", "r²SCAN+rVV10 relaxation of a molecule in VASP, with the learned potential PET-MAD choosing the steps, 2 runs (2 to 4 atoms): 53 to 162 s each on 8 vCPUs (AMD EPYC, Intel Xeon).", "r²SCAN+rVV10 single point of a molecule in VASP, after a rough start in RPBE, 2 runs (2 to 4 atoms): 94 to 117 s each on 8 vCPUs (AMD EPYC, Intel Xeon).", "r²SCAN+rVV10 search for saddles and their ends in VASP, with the learned potential PET-MAD choosing the steps (102 atoms): 15,739 s on 32 vCPUs (AMD EPYC).", "r²SCAN+rVV10 relaxation in VASP, by a preconditioned L-BFGS (102 atoms): 871 s on 32 vCPUs (AMD EPYC).", "rev-vdW-DF2 single point of a molecule in VASP, after a rough start in RPBE, 2 runs (2 to 4 atoms): 25 to 45 s each on 8 vCPUs (AMD EPYC, Intel Xeon).", "RPBE single point of a molecule in VASP, after a rough start in RPBE, 2 runs (2 to 4 atoms): 12 to 24 s each on 8 vCPUs (AMD EPYC, Intel Xeon).", "HSE06-D3(BJ) single point of a molecule in VASP, after a rough start in RPBE, 2 runs (2 to 4 atoms): 23 to 27 s each on 8 vCPUs (AMD EPYC, Intel Xeon).", "rev-vdW-DF2 single point in VASP, after a rough start in RPBE, 3 runs (98 to 102 atoms): 196 to 230 s each on 16 vCPUs (AMD EPYC, Intel Xeon).", "RPBE single point in VASP, after a rough start in RPBE, 3 runs (98 to 102 atoms): 169 to 199 s each on 16 vCPUs (AMD EPYC).", "HSE06-D3(BJ) single point in VASP, after a rough start in RPBE, 3 runs (98 to 102 atoms): 686 to 2,128 s each on 32 vCPUs (AMD EPYC, Intel Xeon).", "r²SCAN+rVV10 force constants by finite differences in VASP, 3 runs (98 to 102 atoms): 2,422 to 9,187 s each on 32 vCPUs (AMD EPYC).", "r²SCAN+rVV10 force constants by finite differences in VASP, 2 runs (2 to 4 atoms): 289 to 715 s each on 8 vCPUs (AMD EPYC).", "search for the lowest product with the learned potential PET-MAD and D3(BJ), 2 runs (102 atoms): 254 to 268 s each on 16 vCPUs (AMD EPYC)."]}